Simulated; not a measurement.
{"material": "amorphous Ge₁₄P₉Te₅₀S₂₇", "family": "selector and phase-change alloys", "design": {"base": "Te", "second": "Ge", "second_percent": 14, "third": "S", "third_percent": 27, "fourth": "P", "fourth_percent": 9}, "nominal_atomic_percent": {"Ge": 14.0, "P": 9.0, "S": 27.0, "Te": 50.0}, "method": "One cell of this glass, which learned potentials quenched from the melt and DFT then relaxed. One cell's values scatter about the glass's. The melts were cooled under a load, which was chosen to bring six trial glasses near their measured densities. So fast a quench leaves more disorder than a real glass has, and the composition may really crystallise or unmix. VASP then calculated the cells in r²SCAN+rVV10 at one k-point, without spin. A cell counts as relaxed if no force is over 0.15 eV/Å. A learned potential proposes how the ions follow a strain or a field, and directions in which it slides are pinned. That can leave one cell's modulus a fifth too high. The moduli are Voigt's averages, an upper bound. Neighbours are counted within 0.4 Å of the sum of their covalent radii but not across four-membered rings, and their means are over the atoms. The mean bond length averages each kind of bond's median. The formation energy is from the elements' crystals and molecules, whose runs had their own cutoff and k-meshes, with no correction. The electrons' responses are plain r²SCAN's. The spectrum is of independent electrons on a finer mesh, with the empty bands raised by HSE06's shift. Tauc's line is fitted where α is 100,000 to 400,000 per cm. The index is at 1550 nm, from that spectrum alone. The index leaves out the defects' absorption, below the Tauc gap or under 0.25 eV in r²SCAN. A nearly gapless cell's index can be a fifth from the others'.", "check_against_measurements": {"summary": "Against measurements on chalcogenide films and glasses, this method's mean error, and its root-mean-square error in a change, were: density 3% low and 4% (32 cases, and 1 with no value); Young's modulus 14% low and 20% (32 cases); index 7% high and 11% (18 cases); dielectric constant κ 4% high and 24% (8 cases, and 2 with no value); Tauc gap 22% low and 29% (27 cases). Over amorphous materials of all sorts, they were 1% high and 2% for 50 bond lengths, and 1% high and 13% for 53 coordination numbers. Between like materials the Tauc gap did no better than predicting no change. There were too few cases to judge dielectric constant κ. No formation energy or thermal conductivity was compared.", "properties": {"density": {"bar": "met", "least_change_taken_as_resolved": "10%"}, "Young's modulus": {"bar": "missed, with an error in a change of 20%, against a bar of 13% and 44% for predicting no change", "least_change_taken_as_resolved": "22%"}, "refractive index": {"bar": "missed, with an error in a change of 11%, against a bar of 3.5% and 22% for predicting no change", "least_change_taken_as_resolved": "13%"}, "mean bond length": {"bar": "missed, with an error in a change of 2.7% among films, against a bar of 2% and 22% for predicting no change", "least_change_taken_as_resolved": "4%"}, "mean coordination number": {"bar": "missed, with an error in a change of 13% (15% among films), against a bar of 10% and 69% for predicting no change", "least_change_taken_as_resolved": "17%"}}, "failed": {"Tauc gap, between like materials": "an error in a change of 29%, against a bar of 9% and 24% for predicting no change"}}, "atoms_in_the_cell": {"Ge": 14, "P": 8, "S": 27, "Te": 49}, "density_g_per_cm3": 4.568, "youngs_modulus_gpa": 20.792, "mean_coordination": 2.388, "mean_bond_length_angstrom": 2.49, "formation_energy_ev_per_atom": -0.03, "bulk_modulus_gpa": 15.006, "shear_modulus_gpa": 8.192, "failures": [], "structure_from_the_learned_potential": {"cubic_cell_side_angstrom": 14.417, "positions_angstrom": {"Ge": [[11.142, 4.477, 8.523], [13.22, 7.337, 8.444], [8.248, 10.195, 6.938], [14.338, 11.509, 4.521], [10.231, 2.661, 5.603], [11.35, 9.69, 4.845], [7.429, 13.031, 8.62], [10.229, 13.865, 10.691], [6.383, 11.822, 2.412], [0.789, 5.184, 10.218], [3.875, 14.202, 1.557], [10.046, 1.147, 2.761], [2.282, 7.503, 7.815], [9.795, 7.512, 9.305]], "P": [[9.813, 5.236, 11.565], [11.577, 0.02, 0.385], [7.391, 4.043, 4.123], [13.808, 10.06, 2.72], [14.206, 8.267, 4.054], [2.768, 11.547, 3.097], [14.278, 14.367, 6.022], [5.685, 12.358, 5.596]], "S": [[9.147, 9.361, 5.06], [11.453, 8.715, 8.418], [14.297, 13.701, 4.005], [0.344, 8.575, 7.419], [8.611, 0.336, 9.394], [10.384, 0.546, 4.87], [11.81, 1.829, 1.511], [12.286, 7.65, 4.71], [2.071, 10.979, 5.056], [11.734, 10.348, 2.699], [4.648, 10.456, 3.064], [10.09, 13.597, 1.64], [6.07, 10.482, 6.49], [1.917, 5.357, 8.29], [3.349, 13.514, 3.603], [5.93, 13.494, 0.998], [9.205, 12.07, 7.58], [6.05, 13.882, 7.056], [13.839, 6.951, 10.534], [11.472, 4.185, 10.722], [8.044, 3.13, 5.896], [2.604, 13.381, 14.37], [12.848, 5.404, 7.405], [10.967, 2.427, 7.713], [10.294, 7.301, 11.49], [9.272, 5.62, 8.238], [7.288, 12.74, 4.264]], "Te": [[5.313, 5.582, 6.566], [4.7, 10.422, 13.586], [12.554, 11.345, 6.409], [6.007, 11.835, 10.546], [10.525, 7.05, 0.78], [1.963, 5.111, 12.584], [3.064, 8.719, 0.685], [13.587, 4.763, 13.551], [0.477, 6.556, 2.34], [13.098, 10.696, 11.754], [3.833, 1.503, 12.593], [5.313, 6.839, 12.36], [5.87, 2.302, 8.982], [12.424, 13.99, 9.293], [0.677, 10.832, 13.601], [6.524, 7.517, 3.118], [13.171, 7.608, 14.24], [13.823, 2.365, 5.638], [3.295, 2.356, 6.5], [3.52, 12.919, 10.331], [7.47, 3.056, 11.181], [3.967, 2.35, 1.833], [8.967, 5.971, 3.819], [14.329, 2.808, 9.659], [7.835, 2.394, 2.202], [0.838, 2.648, 3.303], [5.036, 1.867, 4.394], [5.168, 5.54, 1.887], [3.67, 7.563, 5.6], [0.218, 1.974, 12.294], [7.597, 8.754, 9.007], [10.887, 11.077, 13.575], [0.179, 13.936, 0.352], [13.792, 13.695, 11.72], [1.508, 8.25, 12.877], [1.846, 11.01, 9.182], [1.986, 5.028, 4.269], [11.338, 4.236, 3.955], [9.479, 11.383, 11.266], [6.434, 4.863, 13.888], [3.921, 3.468, 10.561], [8.344, 10.523, 1.335], [6.611, 1.046, 12.808], [7.004, 8.972, 13.67], [2.208, 14.287, 7.028], [10.256, 1.033, 12.818], [10.432, 4.6, 13.999], [3.654, 8.754, 9.604], [5.404, 6.095, 9.431]]}}, "structure_relaxed_by_dft": {"cubic_cell_side_angstrom": 14.497, "positions_angstrom": {"Ge": [[11.34, 4.459, 8.503], [13.499, 7.272, 8.51], [8.352, 10.415, 6.977], [14.427, 11.674, 4.515], [9.993, 2.695, 5.607], [11.484, 9.856, 4.867], [7.425, 13.314, 8.674], [10.353, 14.112, 10.496], [6.263, 11.878, 2.519], [1.021, 5.203, 10.483], [3.761, 14.185, 1.483], [9.945, 1.155, 2.659], [2.542, 7.457, 7.989], [10.023, 7.574, 9.294]], "P": [[9.911, 5.249, 11.442], [11.708, 0.207, 0.38], [6.831, 3.807, 4.483], [13.917, 10.222, 2.724], [14.34, 8.414, 4.059], [2.765, 11.618, 3.164], [14.212, 0.176, 5.84], [5.657, 12.466, 5.714]], "S": [[9.253, 9.716, 5.029], [11.758, 8.714, 8.461], [14.305, 13.839, 3.897], [0.565, 8.39, 7.378], [8.642, 0.586, 9.338], [10.342, 0.624, 4.783], [11.775, 1.971, 1.54], [12.421, 7.8, 4.716], [2.069, 11.115, 5.113], [11.86, 10.498, 2.702], [4.624, 10.476, 3.208], [10.195, 13.721, 1.48], [6.146, 10.605, 6.58], [2.367, 5.339, 8.668], [3.372, 13.608, 3.601], [5.811, 13.371, 0.933], [9.202, 12.365, 7.605], [5.966, 14.034, 7.126], [14.077, 6.949, 10.632], [11.645, 4.208, 10.711], [7.812, 2.898, 6.178], [2.423, 13.205, 0.024], [13.116, 5.352, 7.451], [11.093, 2.449, 7.566], [10.418, 7.304, 11.497], [9.495, 5.666, 8.227], [7.201, 12.886, 4.306]], "Te": [[5.527, 5.357, 6.616], [4.46, 10.371, 13.721], [12.725, 11.475, 6.468], [6.107, 12.072, 10.625], [10.459, 6.973, 0.765], [1.872, 4.967, 13.033], [2.879, 8.634, 0.834], [13.614, 4.834, 13.737], [0.389, 6.65, 2.338], [13.178, 10.776, 11.603], [4.46, 1.091, 12.955], [5.0, 6.483, 12.676], [5.656, 2.431, 9.254], [12.561, 14.246, 9.115], [0.542, 10.8, 13.58], [7.268, 7.293, 2.718], [13.117, 7.664, 14.296], [13.736, 2.547, 5.169], [3.385, 2.585, 6.453], [3.527, 12.925, 10.439], [7.349, 3.348, 11.275], [4.049, 2.255, 1.275], [8.619, 6.079, 4.796], [0.035, 2.915, 9.777], [7.755, 2.413, 2.254], [0.97, 2.787, 3.03], [5.035, 1.848, 4.338], [5.252, 5.525, 2.092], [3.94, 7.451, 5.763], [0.177, 1.912, 12.431], [7.804, 8.822, 8.987], [11.028, 11.174, 13.35], [0.038, 13.968, 0.251], [13.877, 13.83, 11.526], [1.381, 8.141, 13.078], [1.938, 10.983, 9.201], [2.059, 5.112, 4.098], [10.9, 4.541, 4.066], [9.668, 11.59, 10.986], [6.426, 4.565, 14.154], [3.285, 2.367, 10.71], [8.223, 10.557, 1.448], [7.32, 1.075, 12.926], [6.897, 9.198, 13.836], [1.967, 0.178, 6.938], [10.524, 1.132, 12.7], [10.345, 4.613, 13.919], [3.667, 8.866, 9.86], [5.995, 6.259, 10.197]]}}, "run_times": ["melt and quench on a learned NEP in LAMMPS, and an anneal on PET-MAD-S 1.6, 6 runs (98 to 102 atoms): 640 to 692 s each on 4 vCPUs (Intel Xeon).", "r²SCAN+rVV10 relaxation in VASP, 6 runs (98 to 102 atoms): 961 to 2,237 s each on 16 vCPUs (AMD EPYC, Intel Xeon).", "r²SCAN response to a field in VASP, 3 runs (98 to 102 atoms): 2,964 to 3,318 s each on 16 vCPUs (AMD EPYC).", "r²SCAN+rVV10 force constants in VASP, 3 runs (98 to 102 atoms): 837 to 1,898 s each on 16 vCPUs (AMD EPYC).", "r²SCAN+rVV10 elastic constants in VASP, 6 runs (98 to 102 atoms): 1,102 to 1,830 s each on 16 vCPUs (AMD EPYC, Intel Xeon).", "HSE06 levels in VASP, 4 runs (98 to 102 atoms): 146 to 364 s each on 16 vCPUs (AMD EPYC, Intel Xeon).", "r²SCAN optical spectrum in VASP, 4 runs (98 to 102 atoms): 619 to 837 s each on 16 vCPUs (AMD EPYC, Intel Xeon).", "r²SCAN response to a field in VASP, with no result: 105 s on 16 vCPUs (AMD EPYC)."]}